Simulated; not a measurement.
{"formula": "NbTe2", "space_group": "C2/m", "property": "orbital make-up of the electronic states", "method": {"name": "r²SCAN+rVV10, with Löwdin's projections of the states", "program": "our DFT code", "known_error": "In our tests on 61 crystals, our DFT code and VASP agreed within 0.05 eV on a centre and 1 point on a share nine times in ten, but another choice of orbitals often changes a share by 10 to 60% of itself, and typically moves a centre by 0.1 eV, or by 0.3 for an early metal's d and 0.7 for a metal's p."}, "notes": ["Our DFT code projects the states on free atoms' orbitals, made orthogonal by Löwdin's method, and our own script averages over energy, so counts and shares are approximate.", "A shell's centre is the mean energy of the middle 80% of its filled states, over all its element's atoms, and its marks are the means around their 10% and 90% points. Its count includes its share of the bonds, so a formally empty shell has one too.", "Energies are from the Fermi level, and states are counted down to −17 eV. A shell may have gaps between its marks, so its centre is a mean and needn't be a level. Weight in a distant band can pull a mark far out, and the centre too.", "Densities of states are of both spins, and are converged to about 5%, except beside narrow peaks and in dips. Those at the Fermi level are averaged over about 0.1 eV, so beside a steep edge they take in its tail.", "The rest of the states lies in shells that aren't named, such as most elements' outer s, or in no orbital, as between the atoms. Most metals' empty p shells aren't projected on, so their neighbours' counts and shares take in part of that weight.", "These states are calculated without spin–orbit coupling, which would split Te 5p."], "structure": {"cell": {"a": 14.747, "b": 3.677, "c": 9.447, "beta": 110.58}, "sites": [["Nb", "2a", 0, 0, 0], ["Nb", "4i", 0.362, 0, 0.7107], ["Te", "4i", 0.0041, 0, 0.3067], ["Te", "4i", 0.2956, 0, 0.381], ["Te", "4i", 0.3516, 0, 0.9874]], "relaxed_in": "r²SCAN+rVV10", "starting_structure": "a measured one from the Crystallography Open Database"}, "values": {"filled_shells": {"Nb 4d": {"electrons_per_atom": 4.4, "centre_eV": -2.38, "lower_mark_eV": null, "upper_mark_eV": -0.5}, "Te 5s": {"electrons_per_atom": 1.8, "centre_eV": -11.33, "lower_mark_eV": -12.3, "upper_mark_eV": -7.6}, "Te 5p": {"electrons_per_atom": 4.1, "centre_eV": -3.01, "lower_mark_eV": -5.0, "upper_mark_eV": -1.1}}, "states_at_the_fermi_level_per_eV_per_atom": 0.36, "mean_states_per_eV_per_atom_in_ranges_from_the_fermi_level": {"−1.5 to 0 eV": 0.64, "−0.3 to 0 eV": 0.39, "0 to 0.3 eV": 0.36, "0 to 1.5 eV": 0.45}, "shares_at_the_fermi_level_percent": {"Nb 4d": 59, "Te 5p": 37, "Te 5s": 2, "the rest": 2}, "states_at_the_fermi_level_per_eV_per_atom_of_its_element": {"Nb 4d": 0.65, "Te 5s": 0.01, "Te 5p": 0.2}}, "ground_state": {"method": "r²SCAN+rVV10", "program": "our DFT code", "energy_above_hull_meV_per_atom": 0, "magnetic_order": "none"}, "notes_on_the_results": {"notes": ["Part of Nb 4d lies far down, among the s bands, which pull its lower mark down to −6.7 eV, so that isn't given as a value.", "Within 1.5 eV of the Fermi level the density of states, per eV and atom and averaged over about 0.1 eV, is highest (1.03) at the lower end of that range. Within 1.5 eV of the Fermi level it is lowest (0.29) at +0.35 eV."]}, "run_times": {"this_property": ["Our DFT code, r²SCAN+rVV10 single point with density of states (9 atoms, 400 k-points, 2,888-point k-mesh for the density of states): 2.5 min on 16 vCPUs (Intel Xeon)."]}}